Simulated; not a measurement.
{"formula": "ZnSe", "space_group": "F-43m", "property": "an insulator's quasiparticle gap, as photoemission measures it", "method": {"name": "G₀W₀, starting from the crystal as relaxed in r²SCAN", "program": "dft", "settings": {"start": "r²SCAN"}, "as_run": ["G₀W₀ from r²SCAN, by the DFT code, on the structure that r²SCAN relaxed in the DFT code, with the screening's full dependence on frequency and without spin–orbit coupling or phonons."], "by_quantity": ["band gap, least direct gap: G₀W₀ from r²SCAN"], "in_general": "One step of many-body perturbation theory corrects a starting functional's band edges for screened exchange and correlation. Excitons, phonons and spin–orbit coupling, which usually lower absorption edges, are left out. Started from r²SCAN it averaged 0.1 eV above 24 simple solids' measured gaps, and started from HSE06 0.3, scattering by 0.2. From r²SCAN, shallow filled d levels left gaps too narrow, by 1.4 eV in CuCl and 0.5 in ZnO, probably partly because our basis is incomplete. The DFT code calculates the quasiparticle levels. Our own scripts extrapolate them in plane waves and k-points, interpolate the corrections onto the crystal's denser bands, and for heavy atoms may estimate spin–orbit coupling from its effect in r²SCAN."}, "notes": ["G₀W₀ from r²SCAN, by the DFT code, on the structure that r²SCAN relaxed in the DFT code, with the screening's full dependence on frequency and without spin–orbit coupling or phonons."], "values": {"band_gap_by_G₀W₀_from_r²SCAN_in_eV": 2.76, "least_direct_gap_by_G₀W₀_from_r²SCAN_in_eV": 2.76, "excess_of_the_least_direct_gap_over_the_band_gap_by_G₀W₀_from_r²SCAN_in_eV": 0}, "structure": {"cell": {"a": 5.666}, "sites": [["Zn", "4a", 0, 0, 0], ["Se", "4c", 0.25, 0.25, 0.25]], "relaxed_in": "r²SCAN", "starting_structure": "a measured one from the Crystallography Open Database"}, "notes_on_the_results": {"notes": ["Band gap by G₀W₀: 2.76 eV, direct, at Γ.", "In r²SCAN, G₀W₀'s two edge states lie 1.86 eV apart. With bare exact exchange in place of r²SCAN's exchange and correlation they would lie 8.6 eV apart, so screening takes back 5.9 eV. The quasiparticles' weights Z are 0.78 at the top and 0.81 at the bottom.", "Convergence: 125 k-points, with the screening and the empty bands cut off at 100 eV, give an unconverged 2.68 eV. Extrapolating the mesh, from 64 and 125 points, changes that by +0.07 eV. Extrapolating the basis, by runs with harder PAW files and cutoffs of up to 600 eV on a coarser mesh, changes it by +0.01 eV. The numerical error is about ±0.08 eV, mostly from the k-mesh.", "Spin–orbit coupling narrows r²SCAN's gap by 0.12 eV, and with its effect on each edge G₀W₀ would give about 2.64 eV."], "on_the_method": {"caveats": ["The numerical error is about ±0.08 eV, mostly from the k-mesh."], "uncertainty_of_the_calculation": {"band gap": "0.08 eV"}}}, "run_times": {"this_calculation": ["G₀W₀@r²SCAN quasiparticle energies with their ground state, 6 runs (2 atoms): from 2 s (2×2×2 k-mesh, 117 bands, 100 eV screening cutoff) to 1.9 min (2×2×2 k-mesh, 1,536 bands, 600 eV screening cutoff) on 4 vCPUs (Intel Xeon), summing to 2.9 min.", "r²SCAN single point with band energies, 2 runs (2 atoms, 6×6×6 k-mesh): 1 s (bands at 4 k-points) and 1 s (bands at 1 k-point) on 4 vCPUs (Intel Xeon).", "r²SCAN+SOC single point with band energies (2 atoms, 6×6×6 k-mesh, with a search for the band edges over many further k-points): 6 s on 4 vCPUs (Intel Xeon).", "Together these used 12 vCPU-minutes."]}}